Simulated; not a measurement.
{"formula": "La2SeSF2", "space_group": "P4mm", "property": "second-order optical susceptibility", "method": {"name": "r²SCAN perturbation theory to third order, for the electrons at low frequency with the ions held", "program": "The DFT code, with our own scripts for the figures over directions", "known_error": "In our tests on 17 crystals with gaps over 1.5 eV in r²SCAN, a main entry was typically 15% from the one measured with infrared light and at worst 3 times it, in NaNO₂, and small entries were far rougher."}, "notes": ["The response has local fields but no excitons, and keeps r²SCAN's own gap, which is about 1.8 eV on its k-mesh, though a mesh can miss the band edges.", "d is half of χ⁽²⁾, in Voigt's notation with x, y and z along a, b and c. Symmetry, and Kleinman's at low frequency, gives the entries that aren't listed, and all change sign in the inverted crystal.", "A powder's d is Kurtz and Perry's root mean square over orientations, which ignores phase matching. The largest d is a size, without its sign.", "The remaining notes are on the crystal's structure and ground state.", "The gap in r²SCAN is typically 20 to 30% too narrow, by our tests."], "values": {"powder_d_pm_per_V": 2.19, "largest_d_with_pump_and_harmonic_polarised_alike_pm_per_V": 2.56, "light_polarised_for_that_d": "at θ = 56° from z, at any φ", "d_pm_per_V": {"d31": 2.29, "d33": -0.46}, "refractive_indices_for_light_polarised": {"across c": 2.433, "along c": 2.173}, "miller_ratio_pm_per_V": 0.024}, "structure": {"cell": {"a": 4.106, "c": 7.08}, "sites": [["La", "1a", 0, 0, 0], ["La", "1b", 0.5, 0.5, 0.4475], ["Se", "1a", 0, 0, 0.5746], ["S", "1b", 0.5, 0.5, 0.8783], ["F", "2c", 0.5, 0, 0.2232]], "relaxed_in": "r²SCAN", "starting_structure": "a calculated one from the Open Quantum Materials Database"}, "ground_state": {"method": "r²SCAN", "program": "dft", "energy_above_hull_meV_per_atom": 14, "magnetic_order": "none"}, "notes_on_the_results": {"notes": ["Miller's ratio is the powder's d over the cube of the mean linear susceptibility. The run bounds its own numerical error at 0.01 pm/V in an entry of d."]}, "run_times": {"this_property": ["r²SCAN DFPT Raman tensors and χ⁽²⁾ with their ground state (6 atoms, 144 k-points, 245-point k-mesh for the density and further k-points of its own for the field's response): 58 s on 16 vCPUs (AMD EPYC)."]}}